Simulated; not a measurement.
{"formula": "KV4O8", "space_group": "C2/m", "property": "Bader charges", "method": {"name": "r²SCAN+U (U = 1 eV on V), with Bader's analysis of the density", "program": "our DFT code", "known_error": "In our tests on over 100 crystals, our DFT code's and VASP's mean charges of an element differed by 0.01 e in the median, and by about 0.3 e at most, in perchlorates, where our DFT code's match a calculation with all the electrons."}, "notes": ["Sites are numbered by element in the order of the structure's list, and are given only where an element's atoms differ by 0.05 e or more.", "A Bader charge is not an oxidation state: in a salt it's usually smaller, and in an alloy it also counts how the atoms share the space.", "Our own script averages the atoms' charges, and gives any maximum of the density on a bond between two like atoms of a non-metal or metalloid to those atoms.", "The remaining notes are on the crystal's structure and ground state.", "In our tests on oxides, the gap in r²SCAN with a U missed measured ones by 0.5 eV on average, and was about as often too wide as too narrow.", "r²SCAN+U can choose the wrong magnetic order, or give one to a crystal that really has none.", "With a U, an order of the d orbitals can distort a crystal far more than it really does."], "caution": "The crystal's structure or ground state is in some doubt; see the notes after the results.", "values": {"mean_charges_e": {"K": 0.88, "V": 2.16, "O": -1.19}, "charges_of_unlike_sites_e": {"V1": 2.02, "V2": 2.21, "V3": 2.18, "V4": 2.21}, "mean_basin_volumes_Å3": {"K": 18.0, "V": 7.1, "O": 12.4}}, "structure": {"cell": {"a": 13.9, "b": 3.031, "c": 13.841, "beta": 91.01}, "sites": [["K", "2a", 0, 0, 0], ["K", "2d", 0, 0.5, 0.5], ["V", "4i", 0.0867, 0, 0.2485], ["V", "4i", 0.2545, 0, 0.908], ["V", "4i", 0.2559, 0, 0.5919], ["V", "4i", 0.4055, 0, 0.2539], ["O", "4i", 0.0297, 0, 0.6777], ["O", "4i", 0.1571, 0, 0.814], ["O", "4i", 0.1773, 0, 0.1423], ["O", "4i", 0.1784, 0, 0.4774], ["O", "4i", 0.3134, 0, 0.3526], ["O", "4i", 0.3194, 0, 0.0251], ["O", "4i", 0.3509, 0, 0.6851], ["O", "4i", 0.4875, 0, 0.8211]], "relaxed_in": "r²SCAN+U (U = 1 eV on V)", "starting_structure": "a calculated one from the Materials Project"}, "ground_state": {"method": "r²SCAN+U", "program": "our DFT code", "energy_above_hull_meV_per_atom": 2, "magnetic_order": "ferromagnetic"}, "notes_on_the_results": {"notes": ["The remaining notes are on the crystal's structure and ground state.", "The crystal's relaxation began in space group I4/m with 13 atoms in the primitive cell, and didn't keep that symmetry."]}, "run_times": {"this_property": ["Our DFT code, r²SCAN+U single point with Bader charges (52 atoms, 80 k-points, spin-polarised): 4.5 min on 16 vCPUs (AMD EPYC)."]}}